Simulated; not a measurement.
{"formula": "La8CoRu2", "space_group": "C2/m", "property": "plasma frequency and Fermi velocity", "method": {"name": "r²SCAN", "program": "The DFT code and BoltzTraP2 26.3.1", "known_error": "In our tests on 28 metals, its plasma frequencies missed the measured ones by 13% in the median and were mostly too high, most of all in the magnets Fe and FeSn, at 1.7 and 2.6 times the measured."}, "notes": ["BoltzTraP2 interpolated the bands from 3977 irreducible k-points. The sums over the Fermi surface are at 300 K, without spin–orbit coupling. The plasma frequency is Drude's, unscreened. All electrons are taken to have one mean free path λ, which isn't calculated. Correlations that make electrons heavier are left out.", "The remaining notes are on the crystal's structure and ground state.", "r²SCAN puts the magnetic metals Cr, Fe and Co too low in energy beside many of their compounds, so one that has been made can seem unstable, most of all where that element is among its competing phases."], "values": {"plasma_frequency_eV": 2.0, "rms_fermi_velocity_1e5_m_per_s": 2.25, "resistivity_times_mean_free_path_1e-16_ohm_m2": 29.9, "lowest_plasma_frequency_eV": 1.65, "highest_plasma_frequency_eV": 2.33, "resistivity_times_mean_free_path_along_best_axis_1e-16_ohm_m2": 23.0, "resistivity_times_mean_free_path_along_worst_axis_1e-16_ohm_m2": 43.6}, "structure": {"cell": {"a": 12.451, "b": 8.829, "c": 6.562, "beta": 102.94}, "sites": [["La", "4i", 0.155, 0, 0.7949], ["La", "4i", 0.4109, 0, 0.2291], ["La", "8j", 0.1282, 0.2068, 0.2876], ["Co", "2a", 0, 0, 0], ["Ru", "4i", 0.3183, 0, 0.6073]], "relaxed_in": "r²SCAN", "starting_structure": "a calculated one from the Alexandria database"}, "ground_state": {"method": "r²SCAN", "program": "dft", "energy_above_hull_meV_per_atom": 71, "magnetic_order": "none"}, "repeats": [{"of": "a sum over the Fermi surface", "report": ["It gave no result. It was stopped before it finished."], "run_times": {"this_calculation": ["BoltzTraP2, band interpolation and Boltzmann transport, 4 runs (11 atoms): from 2 s (7 bands, 67 irreducible k-points) to 10 s (8 bands, 1,378 irreducible k-points) on 4 vCPUs, summing to 19 s.", "BoltzTraP2, band interpolation and Boltzmann transport (11 atoms, 8 bands, 3,977 irreducible k-points): 38 s on 32 vCPUs (AMD EPYC)."]}}], "notes_on_the_results": {"notes": ["The plasma frequency is 2.33 eV at 5° from [10−1], 1.96 along b and 1.65 at 30° from the normal to the ab plane, with a root mean square of 2.00. On their own k-mesh, these sums have 0.96 states per eV and atom at the Fermi level.", "The resistivity times λ is 23.0 × 10⁻¹⁶ Ω m² at 9° from [10−1], 29.5 along b and 43.6 at 26° from [101], with a harmonic mean of 29.9."]}, "run_times": {"this_property": ["r²SCAN single point with band energies, 12 runs (11 atoms, 144 k-points): from 19 s (bands at 67 k-points) to 89 s (bands at 1,325 k-points) on 16 vCPUs (AMD EPYC), summing to 11 min.", "BoltzTraP2, band interpolation and Boltzmann transport, 4 runs (11 atoms): from 2 s (7 bands, 67 irreducible k-points) to 9 s (8 bands, 1,378 irreducible k-points) on 4 vCPUs (Intel Xeon), summing to 17 s.", "BoltzTraP2, band interpolation and Boltzmann transport (11 atoms, 8 bands, 3,977 irreducible k-points): 39 s on 32 vCPUs (Intel Xeon).", "Together these used 3.2 vCPU-hours."]}}